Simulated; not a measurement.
{"formula": "Ti3Ir2Sn3", "space_group": "P-62m", "property": "magnetic ground state among collinear orders", "method": {"name": "r²SCAN", "program": "dft", "known_error": "On metals with no moment on V to Ni or in an f shell in our tests, it told rightly whether a magnet has a net moment or is an antiferromagnet in 4 of 7, gave moments to 7 of 18 that have no magnetic order, and made weak magnets' moments several times too large. Its competing phases and elements may have used any of our builds. Put on one zero, their energies agreed within 0.13 meV per atom in nine of ten, but about one magnetic run in fifty ended in another state."}, "notes": ["The moments are spins alone, and a site's is that within a sphere whose radius is about 0.4 of its atom's shortest bond.", "The values with spin–orbit coupling rest on a further run, with no atom moved and the spins started along c. All the others leave it out.", "The polarisation is averaged over about 0.1 eV."], "caution": "Some of these results are doubtful; see the notes after them.", "values": {"magnetic_order": "ferrimagnetic", "kind_of_order_is_decided_in_this_method": false, "net_moment_μB_per_formula_unit": 0.37, "magnetisation_T": 0.03, "site_moments_μB": {"Ti": [0.31, -0.32]}, "spin_polarisation_at_fermi_level_percent": 9, "with_spin_orbit": {"sizes_of_spin_moments_μB": {"Ti": 0.29}, "net_spin_moment_μB_per_formula_unit": 0.34}, "without_it_on_the_same_k_points": {"sizes_of_spin_moments_μB": {"Ti": 0.3}, "net_spin_moment_μB_per_formula_unit": 0.35}, "list_of_orders": [{"order": "the ground state's order (spins opposed in 2/3 of the Ti–Ti pairs at 4.00 Å and 2/3 at 4.98 Å)", "energy_meV_per_magnetic_atom": -5.3}, {"order": "parallel spins", "energy_meV_per_magnetic_atom": 0}, {"order": "spins opposed in 2/3 of the Ti–Ti pairs at 4.00 Å and 53% at 4.98 Å", "energy_meV_per_magnetic_atom": 0.8}, {"order": "no moments", "energy_meV_per_magnetic_atom": 7.2}]}, "structure": {"cell": {"a": 7.441, "c": 2.976}, "sites": [["Ti", "3f", 0.3869, 0, 0], ["Ir", "2d", "1/3", "2/3", 0.5], ["Sn", "3g", 0.7434, 0, 0.5]], "relaxed_in": "r²SCAN", "starting_structure": "a calculated one from the Alexandria database"}, "ground_state": {"method": "r²SCAN", "program": "dft", "energy_above_hull_meV_per_atom": 79}, "notes_on_the_results": {"notes": ["By their coarse meshes of k-points, the list's energies can be several meV off.", "The magnetic order is undecided, since most of the net moment is that of Ti spins, alone or in chains or layers, on which the other spins' couplings largely cancel, and no order was obtained that differs only in that these alternate. The values are for the one that ends lowest. Spins are parallel out to 2.98 Å, and opposed in 2/3 of the Ti–Ti pairs at 4.00 Å and in 2/3 at 4.98 Å. DFT often gives a metal weak moments that the real one lacks, so this one's may not be real.", "This is the lowest state found from seven collinear starts. The list's distances and energies, per Ti, are from rougher runs with fewer k-points, on the structure relaxed from parallel spins. With the full k-points, and relaxed only where that promised a gain, this state lies 5.9 meV per Ti below parallel spins. Relaxing this order promised next to no gain, so its structure is the one to which the parallel start relaxed."]}}